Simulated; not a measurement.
{"material": "amorphous La₅₅Si₄₅ oxide", "nominal_atomic_percent": {"La": 20.18, "O": 63.3, "Si": 16.51}, "how_its_cells_were_made": "The learned potential PET-MAD-S 1.6 cooled 6 melts of about 99 atoms (starting temperature 3600 to 4100 K) at 80 to 91 K/ps, with its pressure corrected to DFT's, to 45% of their starting temperature, and then to 300 K in a few ps. VASP, in r²SCAN+rVV10 without spin, then relaxed each glass's atoms and volume at 0 K. Springs kept the hot anions from pairing. So fast a quench leaves more disorder than a real glass has, and the composition may really crystallise or unmix.", "cell": "Number 1 of 6. One cell's values scatter about the glass's.", "atoms_in_the_cell": {"La": 20, "O": 62, "Si": 16}, "structure": {"method": "A learned potential's quench, last relaxed in r²SCAN+rVV10 by our DFT code.", "cubic_cell_side_angstrom": 11.332, "positions_angstrom": {"La": [[4.41, 1.66, 10.68], [5.69, 4.74, 1.57], [7.03, 8.24, 7.59], [0.06, 6.17, 3.75], [6.67, 1.01, 7.44], [7.78, 7.28, 3.53], [0.13, 1.96, 4.15], [2.85, 8.83, 3.18], [6.12, 7.97, 10.82], [0.64, 7.07, 8.65], [9.67, 10.24, 9.38], [10.69, 9.33, 1.8], [7.93, 2.0, 0.05], [4.41, 1.64, 3.29], [6.45, 4.58, 5.47], [3.81, 6.97, 6.51], [9.17, 5.78, 0.2], [1.18, 3.7, 7.11], [3.23, 9.44, 9.16], [1.05, 3.42, 0.45]], "O": [[3.18, 3.74, 10.43], [4.34, 10.79, 2.5], [1.53, 4.06, 4.64], [0.65, 10.63, 8.34], [5.58, 2.32, 1.13], [2.16, 7.72, 10.48], [7.21, 6.25, 9.23], [3.93, 4.56, 5.6], [11.0, 8.21, 10.95], [0.45, 8.65, 3.97], [9.51, 1.34, 9.43], [2.15, 8.15, 7.59], [2.14, 0.95, 3.42], [7.0, 4.05, 10.59], [4.8, 0.63, 5.52], [9.09, 2.29, 3.45], [1.07, 1.48, 6.64], [7.43, 0.56, 2.5], [10.07, 3.77, 8.34], [8.78, 5.34, 6.76], [7.54, 9.11, 5.31], [8.4, 9.38, 2.55], [7.16, 6.6, 0.98], [0.7, 2.64, 9.5], [1.2, 10.46, 5.64], [9.68, 7.15, 5.06], [8.16, 3.97, 1.63], [1.57, 10.38, 1.62], [4.46, 8.48, 1.36], [0.06, 5.89, 6.62], [9.74, 7.62, 7.77], [1.25, 7.49, 1.74], [2.67, 6.39, 4.16], [2.7, 5.4, 8.41], [4.88, 5.69, 10.46], [8.61, 4.87, 4.08], [8.94, 10.95, 0.52], [2.72, 1.5, 0.94], [6.03, 5.69, 3.5], [7.86, 9.0, 9.75], [0.3, 1.5, 1.66], [3.6, 4.04, 2.94], [8.18, 0.41, 5.08], [5.16, 4.31, 8.56], [10.41, 3.31, 5.89], [6.57, 2.39, 4.2], [5.37, 10.28, 7.42], [10.06, 9.85, 5.81], [10.7, 4.1, 2.56], [10.0, 3.4, 10.95], [3.9, 9.31, 5.36], [4.26, 10.58, 11.05], [6.45, 1.29, 9.66], [6.43, 10.14, 0.92], [6.05, 6.69, 6.2], [8.25, 10.59, 7.38], [9.81, 6.94, 2.14], [7.87, 2.97, 6.88], [10.79, 11.02, 3.66], [0.49, 5.76, 11.14], [3.01, 11.1, 7.28], [4.86, 7.94, 8.69]], "Si": [[9.12, 3.89, 2.94], [7.83, 10.54, 1.64], [4.28, 10.62, 6.24], [1.68, 0.64, 1.87], [4.79, 10.06, 1.16], [3.79, 4.85, 9.46], [11.28, 9.97, 4.77], [1.37, 11.27, 7.05], [8.51, 10.27, 5.78], [0.98, 7.29, 0.17], [2.99, 4.76, 4.27], [6.26, 5.04, 9.6], [9.87, 6.57, 6.54], [9.26, 3.77, 6.9], [10.41, 2.68, 9.53], [7.78, 1.4, 3.85]]}}, "density": {"method": "The volume that VASP's r²SCAN+rVV10 gave after the learned potential's quench.", "known_error": "It was 4% from the measured density (root mean square) in 45 oxide glasses and dense films.", "g_per_cm3": 4.81}, "thermal_conductivity": {"method": "Calculated by the harmonic theory of Allen and Feldman, in r²SCAN+rVV10 without spin, by our plane-wave PAW DFT code. That relaxed the cell's atoms again at its volume, to 0.003 eV/Å, and found its force constants by perturbation theory, at 500 eV and Γ. They were interpolated to 4×4×4 wavevectors, with the long-ranged forces of the Born charges. A mode's diffusivity sums its couplings to the others by the heat flux, and we gave that sum's delta function a Gaussian's standard deviation of 1.1 meV, which is four spacings of the lower half of the modes. The modes have Bose–Einstein statistics, and the structure is frozen at every temperature. Anharmonicity, the long free paths of sound waves, any electrons' heat and a film's interfaces are left out.", "known_error": "It usually reads low, and it failed its check on films. For about 55 bulk oxide glasses at room temperature, it gave a median 0.8 of the measured value, and 0.65 to 1.1 for eight in ten. About a quarter of those were measured as diffusivities, which we multiplied by our own heat capacities. For 19 oxide and nitride films the median was 0.8 too, but that range was 0.5 to 1.6, and it predicted the changes between one laboratory's films no better than assuming none. In–Zn and In–Ga–Zn oxides read 0.45 to 0.75, and no oxide of Hf or Zr could be checked. Other temperatures are nearly unchecked, and the cold values can be much lower still, as Si₃N₄'s was at 100 K.", "at_300_k_w_per_m_k": 0.592, "along_x_y_and_z_at_300_k_w_per_m_k": [0.585, 0.62, 0.573], "by_temperature_w_per_m_k": {"100 K": 0.338, "150 K": 0.441, "200 K": 0.51, "250 K": 0.558, "300 K": 0.592, "400 K": 0.636, "500 K": 0.662, "600 K": 0.678}}, "dielectric_response": {"method": "Perturbation theory in r²SCAN+rVV10 by our DFT code, on a shifted 2×2×2 mesh, with the ions' part from the harmonic modes at Γ. One soft mode can dominate that part in a cell.", "known_error": "These weren't themselves checked against measurements. In 356 oxide cells both constants were a median 2% above those of a method in VASP, whose static constant erred by about 25% against measured oxides. That one was 1.6 to 1.8 times too high for five of nine films with much La or Zr, and only 0.4 to 0.6 of the four highest measured constants, those of Nb₂O₅, SrTa₂O₆, LaLuO₃ and a bismuth borate.", "electronic_dielectric_constant": 3.36, "static_dielectric_constant": 14.6, "mean_born_charges_e": {"La": 4.0, "O": -2.11, "Si": 3.16}}, "run_times": ["r²SCAN+rVV10 relaxation, perturbation theory with a field and Allen–Feldman sums in our DFT code (98 atoms): 503 s on 16 vCPUs (AMD EPYC)."]}